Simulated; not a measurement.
{"formula": "RbNa2Hg2Br7", "space_group": "Imm2", "property": "orbital make-up of the electronic states", "method": {"name": "r²SCAN+rVV10, with Löwdin's projections of the states", "program": "our DFT code", "known_error": "In our tests on 61 crystals, our DFT code and VASP agreed within 0.05 eV on a centre and 1 point on a share nine times in ten, but another choice of orbitals often changes a share by 10 to 60% of itself, and typically moves a centre by 0.1 eV, or by 0.3 for an early metal's d and 0.7 for a metal's p."}, "notes": ["Our DFT code projects the states on free atoms' orbitals, made orthogonal by Löwdin's method, and our own script averages over energy, so counts and shares are approximate.", "A shell's centre is the mean energy of the middle 80% of its filled states, over all its element's atoms, and its marks are the means around their 10% and 90% points. Its count includes its share of the bonds, so a formally empty shell has one too.", "Energies are from the valence-band top, and states are counted down to −17 eV. A shell may have gaps between its marks, so its centre is a mean and needn't be a level. Weight in a distant band can pull a mark far out, and the centre too.", "The shares of the highest filled and the lowest empty state are means over any states that are degenerate with them. Those within 0.3 eV can differ, since a flatter band nearby can outweigh that state.", "These states are calculated without spin–orbit coupling, which would split Br 4p, Hg 5d and Rb 4p.", "The remaining notes are on the crystal's structure and ground state.", "The gap of a halide in r²SCAN+rVV10 is typically 25 to 35% too narrow, by our tests."], "caution": "Some of these results are doubtful; see the notes after them.", "structure": {"cell": {"a": 5.776, "b": 20.943, "c": 6.097}, "sites": [["Rb", "2a", 0, 0, 0], ["Na", "4d", 0, 0.2482, 0.4595], ["Hg", "4d", 0, 0.3822, 0.0323], ["Br", "2b", 0, 0.5, 0.8683], ["Br", "4d", 0, 0.1113, 0.4793], ["Br", "4d", 0, 0.2555, 0.9564], ["Br", "4d", 0, 0.3857, 0.4666]], "relaxed_in": "r²SCAN+rVV10", "starting_structure": "a calculated one from the Alexandria database"}, "values": {"filled_shells": {"Rb 4p": {"electrons_per_atom": 6.0, "centre_eV": -9.64, "lower_mark_eV": -9.7, "upper_mark_eV": -9.6}, "Hg 5d": {"electrons_per_atom": 10.0, "centre_eV": -5.88, "lower_mark_eV": -6.3, "upper_mark_eV": -4.7}, "Br 4p": {"electrons_per_atom": 5.6, "centre_eV": -1.66, "lower_mark_eV": -3.7, "upper_mark_eV": -0.7}}, "shares_within_0.3_eV_of_the_valence_band_top_percent": {"Br 4p": 88, "Hg 5d": 11, "the rest": 1}, "shares_within_0.3_eV_of_the_conduction_band_bottom_percent": {"Br 4p": 38, "Hg 5d": 1, "the rest": 60}, "shares_of_the_highest_filled_state_percent": {"Br 4p": 87, "Hg 5d": 12, "the rest": 1}, "shares_of_the_lowest_empty_state_percent": {"Br 4p": 36, "Hg 5d": 2, "the rest": 63}}, "ground_state": {"method": "r²SCAN+rVV10", "program": "our DFT code", "energy_above_hull_meV_per_atom": 45, "magnetic_order": "none"}, "notes_on_the_results": {"notes": ["The highest energy at which Rb 4p holds most of the states is −9.62 eV, and the next band begins 3.10 eV above that.", "The rest of the states lies in shells that aren't named, such as most elements' outer s, or in no orbital, as between the atoms. At the conduction-band bottom it is so large that the named shells are a poor description. Most metals' empty p shells aren't projected on, so their neighbours' counts and shares take in part of that weight.", "The remaining notes are on the crystal's structure and ground state.", "The crystal's relaxation moved far from the starting structure."]}, "run_times": {"this_property": ["Our DFT code, r²SCAN+rVV10 single point with density of states (12 atoms, 5×5×5 k-mesh, 10×10×10 k-mesh for the density of states): 30 s on 16 vCPUs (AMD EPYC)."]}}